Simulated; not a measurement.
{"formula": "Al2V2O7", "space_group": "C2/c", "property": "refractive index and optical absorption", "method": {"name": "r²SCAN+U by independent particles, moved to HSE06's gap, without excitons, local fields, phonons or spin–orbit coupling", "program": "dft", "known_error": "We have no test on magnets, and in our tests on 54 other crystals with direct gaps over 1.2 eV, it missed the refractive index measured below the gap by 3% on average."}, "notes": ["The onsets share the error of HSE06's gap. In our tests on seven magnetic oxides of Ti or V, HSE06's gap was 0.9 to 2.2 eV wider than the measured one.", "Coordinates of k are in the reciprocal axes of the conventional cell.", "The remaining notes are on the crystal's structure and ground state.", "r²SCAN+U can choose the wrong magnetic order, or give one to a crystal that really has none.", "A U can give moments to a compound with one d electron that really has none, as it does the metal SrVO₃, and VO₂, whose ions really pair."], "caution": "Some of these results are doubtful; see the notes after them.", "structure": {"cell": {"a": 6.485, "b": 8.013, "c": 10.089, "beta": 106.77}, "sites": [["Al", "8f", 0.0521, 0.1713, 0.4861], ["V", "8f", 0.2353, 0.4753, 0.1984], ["O", "4e", 0, 0.5093, 0.25], ["O", "8f", 0.0496, 0.0282, 0.6267], ["O", "8f", 0.1686, 0.2943, 0.106], ["O", "8f", 0.2243, 0.3368, 0.5904]], "relaxed_in": "r²SCAN+U (U = 1 eV on V)", "starting_structure": "a calculated one from the Alexandria database"}, "values": {"refractive_index_at_long_wavelengths": 2.1, "electronic_permittivity": 4.41, "refractive_index_at_589_nm": 2.32, "refractive_index_at_589_nm_by_polarisation": {"at 38° from c": 1.95, "along b": 2.03, "at 21° from a": 2.86}, "birefringence_at_long_wavelengths": 0.506, "birefringence_at_589_nm": 0.908, "abbe_number": null, "onset_of_direct_absorption_at_1_per_μm_eV": 2.58, "onset_above_band_gap_eV": 0.05, "onset_of_direct_absorption_at_10_per_μm_eV": 2.65, "direct_absorption_at_589_nm_per_μm": 0, "efficiency_of_an_ideal_solar_cell_0.5_μm_thick_by_direct_absorption_percent": 10.5}, "ground_state": {"method": "r²SCAN+U", "program": "dft", "energy_above_hull_meV_per_atom": 80, "magnetic_order": "ferromagnetic", "kind_of_order_is_decided_in_this_method": false}, "notes_on_the_results": {"notes": ["Every transition is moved up by 1.56 eV, which makes the least direct gap 2.58 eV, as in HSE06. The band gap in HSE06 is 2.52 eV, and without phonons nothing is absorbed between the two.", "The transition across r²SCAN+U's least direct gap, at a point near k = (0, 0.72, 0), is weak: its Kane energy 2|p|²/m is 0.19 eV, as a mean over polarisations. No transition at that point up to 3.0 eV higher has a mean Kane energy of 1 eV. But absorption is strong just above that gap, so the transition across the least direct gap doesn't describe the edge.", "Some polarisation reaches 1 per μm at 2.58 eV, and at 2.89 eV all of them do, a spread of 0.31 eV. The first polarisation lies at 34° from a and the last at 42° from c, 81° apart.", "Up to 10 eV, the mean ε₂, smoothed, has peaks of 6.5 at 3.0 eV, 1.2 at 4.6 eV and 4.7 at 7.5 eV.", "The mean index rises by 0.5238 from 656 to 486 nm, for an Abbe number of 2.5, which doesn't count, since the crystal absorbs at or near those wavelengths.", "Sunlight (AM1.5G) offers 5.9 mA/cm² above the band gap of 2.52 eV, of which a film 500 nm thick on a mirror, with no reflection at its front, absorbs 5.1 by direct transitions. With only the radiative loss of a perfect absorber with that gap, a film's efficiency would be 10.5%. That is as uncertain as the absorption near the edge.", "The shift exceeds the gap that it corrects, so the strength of the absorption near the edge is uncertain. Where that absorption is strong, the index is uncertain too, even at long wavelengths. In a magnet one shift for all transitions is crude, and those within an ion's own shell, which colour many such crystals, are missing.", "The remaining notes are on the crystal's structure and ground state.", "The magnetic order is undecided, since the lowest states are too close to rank with confidence.", "The gap depends on the order: in r²SCAN+U and on the same k-points, another state, with opposed spins and no net moment, has a gap that is 0.19 eV wider."]}, "run_times": {"this_property": ["HSE06 single point with band energies (22 atoms, 30 k-points, bands at 4 k-points, spin-polarised): 3.5 min on 16 vCPUs (AMD EPYC).", "r²SCAN+U single point with independent-particle optics, 2 runs (22 atoms, 180 k-points, spin-polarised): 42 s (1 k-point for the optics, 48 empty bands) and 13 min (79 empty bands) on 16 vCPUs (AMD EPYC).", "Together these used 4.7 vCPU-hours."]}}